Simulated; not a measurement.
{"formula": "Pd2Ag2AuIn2", "space_group": "C2/m", "property": "plasma frequency and Fermi velocity", "method": {"name": "r²SCAN", "program": "The DFT code and BoltzTraP2 26.3.1", "known_error": "In our tests on 28 metals, its plasma frequencies missed the measured ones by 13% in the median and were mostly too high, most of all in the magnets Fe and FeSn, at 1.7 and 2.6 times the measured."}, "notes": ["BoltzTraP2 interpolated the bands from 1214 irreducible k-points. The sums over the Fermi surface are at 300 K, without spin–orbit coupling. The plasma frequency is Drude's, unscreened. All electrons are taken to have one mean free path λ, which isn't calculated. Correlations that make electrons heavier are left out."], "values": {"plasma_frequency_eV": 6.64, "rms_fermi_velocity_1e5_m_per_s": 9.98, "resistivity_times_mean_free_path_1e-16_ohm_m2": 11.5, "lowest_plasma_frequency_eV": 6.09, "highest_plasma_frequency_eV": 7.04, "resistivity_times_mean_free_path_along_best_axis_1e-16_ohm_m2": 10.2, "resistivity_times_mean_free_path_along_worst_axis_1e-16_ohm_m2": 13.5}, "structure": {"cell": {"a": 9.284, "b": 4.164, "c": 6.475, "beta": 96.63}, "sites": [["Pd", "4i", 0.1382, 0, 0.423], ["Ag", "4i", 0.4264, 0, 0.2927], ["Au", "2a", 0, 0, 0], ["In", "4i", 0.2852, 0, 0.8165]], "relaxed_in": "r²SCAN", "starting_structure": "a calculated one from the Alexandria database"}, "ground_state": {"method": "r²SCAN", "program": "dft", "energy_above_hull_meV_per_atom": 93, "magnetic_order": "none"}, "notes_on_the_results": {"notes": ["The plasma frequency is 7.04 eV at 9° from a, 6.76 along b and 6.09 at 9° from the normal to the ab plane, with a root mean square of 6.64. On their own k-mesh, these sums have 0.30 states per eV and atom at the Fermi level.", "The resistivity times λ is 10.2 × 10⁻¹⁶ Ω m² at 2° from a, 11.3 along b and 13.5 at 2° from the normal to the ab plane, with a harmonic mean of 11.5."]}, "run_times": {"this_property": ["r²SCAN single point with band energies, 5 runs (7 atoms, 360 k-points): from 11 s (bands at 164 k-points) to 24 s (bands at 1,214 k-points) on 16 vCPUs (AMD EPYC), summing to 79 s.", "BoltzTraP2, band interpolation and Boltzmann transport, 3 runs (7 atoms, 4 bands): from 8 s (164 irreducible k-points) to 12 s (1,214 irreducible k-points) on 4 vCPUs (AMD EPYC), summing to 28 s.", "Together these used 23 vCPU-minutes."]}}